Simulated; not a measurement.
{"fragment": "Ir(EtCp)(cod)", "formula": "IrC15H21", "covered_by": "H*, 10 in the cell, or 5.5 a nm²", "abbreviations": {"EtCp": "ethylcyclopentadienyl, C7H9", "cod": "1,5-cyclooctadiene, C8H12"}, "face": "Ir(211)", "about": "Part of a network of reactions for the thermal atomic layer deposition of Ir on itself. The slab was cut from the crystal at rev-vdW-DF2's lattice (a = 3.859 Å), and is 8.5 Å thick, with its lowest 50% of atoms held. It has (111) terraces three atoms wide, between (100) steps. In rev-vdW-DF2's tests of this slab with Cl, CO and an adatom, a finer k-mesh than the energies' moved an energy of adsorption by up to 0.008 eV (0.4%), a wider cell (where the site was the same) by 0.009 eV (0.5%), and more held layers by 0.02 eV (1.2%), where the percentages are of those energies' mean size.", "method": "Plane-wave PAW DFT in our DFT code. rev-vdW-DF2 made the structures and vibrations, from starts that learned potentials proposed, and r²SCAN+rVV10, optB88-vdW and RPBE are single points on those structures. optB88-vdW is close kin to rev-vdW-DF2, so their agreement shows little. RPBE has no dispersion, so it binds large fragments too weakly, to the slab and to each other. A star marks what is adsorbed. Energies are electronic, with no zero-point energy unless they say so. PET-MAD ran with D3 dispersion. The slab is Ir120, with its lowest 60 atoms held, in a cell of 1.82 nm² by 30 Å, with a dipole correction. Its k-mesh is 2×2 shifted for structures and 2×2 shifted for energies, which are extrapolated from a Gaussian smearing of 0.2 eV. Each energy had a search for lower electronic states. rev-vdW-DF2's also tested for a magnet, and the other methods have spin only where it found one. In a bond or a structure the slab's atoms are marked (s) and the layer's (l), and z is from the slab's highest atom under the layer alone. Atoms count as bonded within 1.22 times the sum of their covalent radii plus 0.1 Å, and hollows of different stacking aren't told apart. Wavenumbers are with the slab held still, so by the reduced mass the stretch of a bond to one of its atoms is too low, by up to about half where that atom is much the lighter. The layer is held still too, so the stretch of a heavy atom's bond to one of its light atoms can be several times too low. The layer's copies are spectators, and whatever the equation names is added to them. Every structure has that same count, which stay whole on the slab but are arranged anew, and its energy is taken against the layer alone, as its own search arranged it, which needn't be the lowest way. What is added can squeeze the spectators into the rest of a small cell, which can cost more than on a wide face at this coverage. Only a metal atom that is added, bare or in a complex, may bond to spectators, and not if one of its ligands is their like. Any other bond to one counts as another species, and so as another step. Whether such a layer would form, or last at a process's temperature, isn't tested here.", "the_layer_alone_in_rev-vdW-DF2": {"copies_by_their_bonds": {"H to 2 Ir": 10}}, "known_errors": ["Against 9 binding energies of H, O and small molecules on Ru, Rh and Ir, derived from measurements, the mean absolute error was 0.33 eV (29% of the mean size) in rev-vdW-DF2, 0.49 (43%) in r²SCAN+rVV10, 0.33 (29%) in optB88-vdW and 0.29 (25%) in RPBE. In rev-vdW-DF2, all of them were too strong. RPBE's error is mostly that of NH₃ and two alkanes, which it binds too weakly or not at all. In rev-vdW-DF2, 7 differences between them of over 0.2 eV (0.61 on average) were 25% off, and 100% had the right sign. So rev-vdW-DF2 missed our pass mark (0.2 eV and 25%, with differences under 50% off and 85% right in sign). Trends between faces are barely tested. No measured case had a halogen, a precursor or a large ligand, or was on Mo or a compound.", "In all 26 whole reactions that were checked against tabulated enthalpies (of metal halides, carbonyls and RuO₄), all four methods put the way from the gaseous precursor to the film too far uphill, by a mean 1.6 to 1.9 eV a molecule (47% to 57% of the mean size). Their spread doesn't show this error, and how it's shared among the steps is unknown.", "That check is of clean faces. Among spectators only two values were checked, water's binding among O on Ru and CO's barrier to burning among O on Rh (with 0.44 of a layer, against the measured 0.5), and the mean absolute error was 0.18 eV (20% of the mean size) in rev-vdW-DF2, 0.33 (37%) in r²SCAN+rVV10, 0.18 (21%) in optB88-vdW and 0.27 (30%) in RPBE. These are too few for a pass.", "A lower arrangement may exist. A fragment that is no step's reactant has seldom had such a start.", "Of 161 random states and tops on covered faces, a search twice as long from another seed found one lower by over 0.1 eV for 29 (18%), by 1.12 eV at most, and only a higher one for 25. It found one for 1 of the 2 that had none.", "In 14 random cases with no spin in the narrower cells, VASP's r²SCAN+rVV10 gave the saddles' heights over their two ends within 0.008 eV of this program's on average (1.0% of their mean size), and 0.04 eV at worst."], "search": "The learned potential PET-MAD relaxed 56 starts, and then 32 changes to the lowest. The starts brought the free molecule down onto the layer or into a hole in it, or took its poses from the clean face, so a lower form may lie behind a barrier. One more had DFT's state on the clean face, held while the spectators settled. Another learned potential relaxed the lowest again. DFT relaxed 7 of the proposed structures. The given state is from one that was taken from the path of a step.", "reaction": "Ir(EtCp)(cod)(g) → Ir(EtCp)(cod)*", "its_energy_eV": {"covered": {"rev-vdW-DF2": -2.96, "r²SCAN+rVV10": -3.72, "optB88-vdW": -2.74, "signs": "differ, but only by RPBE's"}, "clean": {"rev-vdW-DF2": -4.35, "r²SCAN+rVV10": -5.14, "optB88-vdW": -4.16, "RPBE": -0.61}}, "rise_from_the_clean_face_eV": {"rev-vdW-DF2": 1.39, "r²SCAN+rVV10": 1.43, "optB88-vdW": 1.41, "signs": "agree"}, "in_rev-vdW-DF2": {"bonded": "Ir to 5 Ir; C to 1 Ir (×5)", "bonded_on_the_clean_face": "Ir to 5 Ir; C to 1 Ir (×5)", "bonds_to_the_slab_Å": {"Ir1–Ir(s)": [2.7, 2.71, 2.73, 2.75, 2.82], "C9–Ir(s)": [2.07], "C10–Ir(s)": [2.2], "C12–Ir(s)": [2.15], "C16–Ir(s)": [2.23], "C30–Ir(s)": [2.15]}, "own_bonds_Å": {"C2–C6": 1.53, "C6–C9": 1.53, "C9–C10": 1.51, "C10–C12": 1.5, "Ir1–C14": 2.15, "C12–C14": 1.53, "C9–C16": 1.49, "C14–C16": 1.51, "Ir1–C18": 2.22, "Ir1–C20": 2.21, "C18–C20": 1.41, "C20–C22": 1.52, "C22–C25": 1.54, "Ir1–C28": 2.22, "C25–C28": 1.53, "C28–C30": 1.49, "C30–C32": 1.52, "C18–C35": 1.5, "C32–C35": 1.53}, "bader_charge_e": -0.12, "bader_charges_e": {"Ir1": 0.31, "C2": 0.02, "C6": 0.05, "C9": -0.09, "C10": -0.09, "C12": -0.09, "C14": -0.08, "C16": -0.11, "C18": -0.09, "C20": -0.07, "C22": 0.05, "C25": 0.04, "C28": -0.09, "C30": -0.1, "C32": 0.04, "C35": 0.03}, "work_function_eV": {"the_layer_alone": 5.71, "with_it": 4.55}, "wavenumbers_cm-1": "70 84 87 94 113 128 137 139 151 176 187 200 232 244 265 276 285 297 325 344 361 378 415 422 460 483 525 560 576 622 633 682 699 726 762 773 774 790 817 842 847 854 858 895 906 932 939 944 954 964 972 988 999 1004 1015 1036 1041 1058 1060 1074 1083 1110 1146 1155 1169 1177 1181 1194 1214 1221 1236 1250 1255 1275 1289 1295 1302 1315 1322 1330 1347 1361 1390 1405 1419 1433 1441 1443 1444 1453 2727 2859 2869 2882 2886 2899 2906 2917 2922 2928 2936 2938 2941 2944 2960 2969 2981 3000 3008 3026 3027", "to_the_nearest_spectators_Å": ["H11–H(l) 2.35", "H33–H(l) 2.36", "H21–H(l) 2.79"]}, "doubts": ["Some of these results are doubtful; see the notes after them."], "notes_on_the_results": {"doubts": ["Ir(EtCp)(cod)* has a ring that lies on the surface, and holds its Ir by only one carbon, so it's well on the way to splitting.", "Ir(EtCp)(cod)* on the clean face has a ring that lies on the slab, and holds its Ir by only one carbon, so it's well on the way to splitting."]}, "run_times": ["a search for a fragment's layers with the learned potential PET-MAD (163 atoms): 3,599 s on 16 vCPUs (AMD EPYC).", "anneals by molecular dynamics, and relaxations with a learned potential, and not DFT (130 atoms): 64 s on one shared H100.", "relaxations with a learned potential, and not DFT, 2 runs (130 to 167 atoms): 1 to 3 s each on one shared H100.", "rev-vdW-DF2 relaxation of a slab in our DFT code, 11 runs (130 to 167 atoms): 131 to 3,214 s each on 16 vCPUs (AMD EPYC, Intel Xeon).", "rev-vdW-DF2 single point on a slab in our DFT code, with a search for lower electronic states, 4 runs (130 to 167 atoms): 92 to 981 s each on 16 vCPUs (AMD EPYC, Intel Xeon).", "a search for a fragment's poses with the learned potential PET-MAD (157 atoms): 911 s on 16 vCPUs (AMD EPYC).", "a search for a fragment's poses among spectators with the learned potential PET-MAD (167 atoms): 764 s on 16 vCPUs (AMD EPYC).", "a search for spectators' places around a held fragment with the learned potential PET-MAD (167 atoms): 168 s on 16 vCPUs (AMD EPYC).", "r²SCAN+rVV10 single point on a slab in our DFT code, with a search for lower electronic states, 2 runs (130 to 167 atoms): 261 to 549 s each on 16 vCPUs (AMD EPYC, Intel Xeon).", "optB88-vdW single point on a slab in our DFT code, with a search for lower electronic states, 2 runs (130 to 167 atoms): 151 to 163 s each on 16 vCPUs (AMD EPYC).", "RPBE single point on a slab in our DFT code, with a search for lower electronic states, 2 runs (130 to 167 atoms): 80 to 149 s each on 16 vCPUs (AMD EPYC, Intel Xeon).", "rev-vdW-DF2 force constants of an adsorbate by finite differences in our DFT code, 7 runs (167 atoms): 1,473 to 9,795 s each on 16 vCPUs (AMD EPYC, Intel Xeon)."]}